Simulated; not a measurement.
{"film": "amorphous Ga–Zn oxide (Ga:Zn = 1:2)", "defect": "one added H", "method": "Plane-wave PAW DFT in VASP 6.6.1, with the potentials In_d, Ga_d_GW, Zn, O and H, at 450 eV, in a periodic amorphous cell of about 72 metal atoms, made self-consistent at the one k-point (¼, ¼, ¼). Each run begins with a rough one in PBEsol, which in a charged cell gives a BRMIX warning, as it starts from neutral atoms. Every run is a single point at a structure that r²SCAN relaxed in our DFT code, in a cell that a learned potential had quenched. A defect's structure is a minimum from a search about one site. It needn't be the lowest there, nor its charge the stable one. The cell has one defect for about 100 O, and a uniform background cancels any charge. Its O are matched to the perfect film's by the least movement, which also names any vacant site, and a distance from the defect is from the nearest of that site and its H. r²SCAN and LAK are meta-GGAs, and HSE06 is a screened hybrid. A quadrupole coupling, as NMR sees it, is C_Q = eQV_zz/h, where V_zz is the largest principal value in size of the electric field gradient at the nucleus, with the atoms at rest and no spin. η is that tensor's asymmetry, from 0 to 1, and near 1 the sign of C_Q means little. Q is 2.85783 for ²H, −25.58 for ¹⁷O, 772 for ¹¹⁵In, 107 for ⁷¹Ga and 122 for ⁶⁷Zn, in mb (Pyykkö, Mol. Phys. 116, 1328, 2018), the last good to 8%. The cores are frozen, so their polarisation is left out. The atoms described are any H, any hydroxyl's O, the nearest metal to any H on metal and, where electrons are trapped, the nearby metal or pair of metals whose spheres gain most s electrons in r²SCAN. Beside an H, those must also match the metals that hold the electrons in our DFT code. If that leaves no O or no metal, the most changed one is added, which is that within 4 Å whose 1s level the defect moves most, up or down. In, Ga and Zn count as bonded to O within 2.65, 2.35 and 2.5 Å, and to H within 2.45, 2.2 and 2.25, and H to O within 1.3.", "film's_making": "The film is modelled by 7 cubic, periodic and stoichiometric cells of 156 atoms, with no surface and no hydrogen of their own. A learned potential cooled each from a melt, at 30 K/ps from 1,900 to 700 K, at no pressure. Most compositions were cooled more slowly, but those like this one then tend to crystallise. 1 more of this film's cells was dropped for beginning to crystallise. r²SCAN relaxed the cells to zero pressure, though a cube keeps a shear stress of about 1 GPa, and aged them: it put a vacancy (neutral, and +2) or a proton at each O, or a hydride beside each metal atom, relaxed, undid that and relaxed again, and kept any form that was over 0.04 eV lower with no O–O or metal–metal bond. A wider search can still find lower ones. A sputtered or ALD film isn't made so, and its structure may differ.", "known_errors": "Against PySCF's r²SCAN with all electrons in 11 small molecules, the gradients at In, Ga and Zn were on average 10 to 12% too small with the usual potentials, and 2 to 4% with semicore ones, which free the next s and p shells. With either they were about 4% too small at O, and 3% too large at H. In four cells of amorphous InGaZnO₄, semicore potentials raised In's by 10%, Ga's by 9% and Zn's by 4%. No value here is corrected for that. In five defects' cells with the usual potentials, a cutoff of 600 eV or four k-points moved an element's in r²SCAN by under 1% on average. No larger cell was tried, and no second code has repeated a film.", "lab_check": "Against seven measured couplings of Zn, Ga and O in crystalline oxides and hydroxides, r²SCAN's median miss was 20%, which misses our bar of 15%, LAK's 20% and HSE06's 18%. r²SCAN's were 20 to 26% too small at three Ga, 43% at the one Zn, and up to 17% too large at three O. With semicore potentials, which we tried afterwards, its median miss was 18%. We found none at In or H, or in a film.", "series": "Quadrupole couplings: added H atoms in amorphous Ga–Zn oxide (Ga:Zn = 1:2)", "cell": {"name": "cell 4, site 104", "atoms_with_no_defect": "Ga24 Zn48 O84", "side_Å": 12.56, "film's_density_g/cm³": 5.14}, "charge": "+1", "hydrogen_is": "a hydroxyl", "atoms_within_4_Å_of_the_defect_or_described_below,_by_their_numbers_in_this_cell,_xyz_in_Å": "H 156: 0.00 0.00 0.00; O 123: -0.16 0.76 -0.60; O 114: 0.40 -1.89 0.52; Ga 10: 1.74 1.06 -1.27; Zn 41: -1.93 0.29 -1.59; Zn 44: 0.49 -2.12 -1.44; O 131: 1.82 -0.72 -1.91; O 90: 1.90 1.94 0.48; O 87: -0.50 1.69 2.12; Zn 62: -2.18 0.87 1.46; Ga 0: -1.15 -2.17 1.46; Ga 18: 0.34 2.77 0.89; O 101: -1.57 -0.68 2.45; O 78: -1.61 -1.50 -2.10; O 104: -3.14 0.82 -0.17; Zn 47: 0.01 0.15 3.44; Zn 38: 2.07 -2.48 1.44; O 72: 1.09 1.68 -2.93; Zn 66: -0.57 2.66 -2.43; O 124: -0.06 3.67 -0.72; O 109: -2.65 -2.62 0.45; O 89: -2.34 2.00 -2.49", "about_this_form": ["The film doesn't go back once this defect is undone, so its changes include a lasting rearrangement."], "nuclei": [{"nucleus": "²H of atom 156", "is": "a hydroxyl's H", "neighbours_(and_how_many_O_each_metal_has)": "nearest O at 0.979 and 2.01 Å; its O has Ga at 2.04 Å (5 O), Zn at 2.08 Å (4 O)", "C_Q_MHz": {"r²SCAN": 0.255, "LAK": 0.253, "HSE06": 0.256}, "η": {"r²SCAN": 0.07, "LAK": 0.07, "HSE06": 0.07}}, {"nucleus": "¹⁷O of atom 123", "is": "a hydroxyl's O", "neighbours_(and_how_many_O_each_metal_has)": "Ga at 2.04 Å (5 O), Zn at 2.08 Å (4 O); H at 0.979 Å", "from_the_defect_Å": 0.98, "in_the_perfect_film": "Ga at 1.90 Å (4 O), Ga at 2.00 Å (5 O), Zn at 2.03 Å (4 O), Zn at 2.09 Å (4 O)", "moved_from_there_Å": 0.67, "in_the_perfect_film_in_r²SCAN": {"C_Q_MHz": 2.5, "η": 0.54}, "C_Q_MHz": {"r²SCAN": -6.08, "LAK": -6.38, "HSE06": -6.12}, "η": {"r²SCAN": 0.81, "LAK": 0.74, "HSE06": 0.82}}, {"nucleus": "⁷¹Ga of atom 18", "is": "the most changed metal within 4 Å", "neighbours": "O at 1.81, 1.84, 1.89 and 1.96 Å; nearest metal Zn at 2.78 Å", "from_the_defect_Å": 2.93, "in_the_perfect_film": "O at 1.81, 1.81, 1.84 and 1.90 Å; nearest metal Ga at 2.79 Å", "moved_from_there_Å": 0.56, "in_the_perfect_film_in_r²SCAN": {"C_Q_MHz": 19.1, "η": 0.67}, "C_Q_MHz": {"r²SCAN": 36.9, "LAK": 37.0, "HSE06": 37.8}, "η": {"r²SCAN": 0.2, "LAK": 0.21, "HSE06": 0.21}}], "other_atoms_within_4_Å": {"columns": "the atom (and its neighbours), its distance from the defect in Å, C_Q in MHz in the perfect film in r²SCAN, the same here in r²SCAN, LAK and HSE06, and η here in r²SCAN", "rows": ["O 114 (GaZn2) 2.01 5.13 4.13 3.89 4.27 0.46", "Ga 10 (5 O) 2.40 -13.0 -12.8 -12.7 -13.3 0.29", "Zn 41 (4 O) 2.51 -22.1 -24.9 -25.1 -26.2 0.37", "Zn 44 (5 O, was 4 O) 2.61 19.8 20.8 21.3 21.4 0.91", "O 131 (GaZn3) 2.73 3.20 -3.23 -3.13 -3.32 0.79", "O 90 (Ga3) 2.76 3.95 5.60 5.22 5.81 0.20", "O 87 (GaZn3) 2.76 -3.36 -3.19 -3.08 -3.29 0.17", "Zn 62 (4 O) 2.77 28.2 27.9 28.3 28.3 0.59", "Ga 0 (4 O) 2.85 -12.1 9.7 9.8 10.2 0.82", "O 101 (GaZn3) 2.99 -2.11 -2.19 -2.09 -2.30 0.79", "O 78 (GaZn3) 3.04 -2.46 -2.28 -2.20 -2.40 0.97", "O 104 (Zn4) 3.25 1.88 1.82 1.65 1.92 0.31", "Zn 47 (4 O) 3.44 44.4 45.4 46.1 45.4 0.45", "Zn 38 (4 O) 3.54 -17.2 -15.6 -15.8 -16.1 0.95", "O 72 (GaZn3) 3.55 -1.94 2.67 2.53 2.78 0.79", "Zn 66 (4 O) 3.65 37.1 -21.9 -22.1 -22.9 0.41", "O 124 (GaZn3, was GaZn2) 3.74 5.17 -2.89 -2.75 -3.02 0.52", "O 109 (Ga2Zn2) 3.76 -3.59 -3.51 -3.33 -3.64 0.21", "O 89 (Zn4) 3.96 -2.50 -1.45 -1.50 -1.44 0.93"]}, "run_times": ["r²SCAN ground state, with core levels and field gradients, in VASP, 2 runs (156 to 157 atoms): 521 to 577 s each on 16 vCPUs (AMD EPYC, Intel Xeon).", "LAK ground state, with core levels and field gradients, in VASP (157 atoms): 657 s on 16 vCPUs (Intel Xeon).", "HSE06 ground state, with core levels and field gradients, in VASP (157 atoms): 2,909 s on 16 vCPUs (AMD EPYC)."]}